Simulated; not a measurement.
{"formula": "Eu5O4(SeO3)2Cl3", "space_group": "C2/m", "property": "magnetic ordering temperature, exchange couplings and magnons", "method": {"name": "r²SCAN+U (U = 5.4 eV on Eu) linear response, with a classical Monte Carlo", "program": "The DFT code and UppASD 6.0.2", "known_error": "Our tests had too few crystals with such spins to give its error."}, "notes": ["These values belong to the calculated collinear order, which may well not be the real one, and another order would have others.", "The spins are turned slightly, with all the electrons free to relax, and the energy is mapped on E = −Σ J e·e over pairs of unit vectors, so a positive J favours parallel spins.", "The response is on a k-mesh of 81 points, with 212 empty bands and a smearing of 0.05 eV.", "The Curie–Weiss temperature is much rougher than an ordering temperature, and can have the wrong sign where couplings compete.", "With the same couplings, quantum spins S would have mean-field and Curie–Weiss temperatures (S + 1)/S times as large as these classical ones.", "The model leaves out the spins' dipolar energy, which matters where they order at a few kelvin.", "With a U the couplings and magnons may still be too strong. Classical spins order too low, which can hide that in the temperature.", "An element's sites are numbered as they come in the structure.", "The remaining notes are on the crystal's structure and ground state.", "r²SCAN puts Eu's filled 4f levels too high, which narrows the gap of a compound of divalent Eu or closes it, and its volume can be 5% too small. It also binds trivalent Eu too weakly, by about 0.6 eV for each Eu atom beyond its usual error, in our test against measurement.", "Beside the open 4f shell of trivalent Ce, Eu or Yb, the gap in r²SCAN usually opens at the 4f levels, and was 4 to 8 times too narrow in our tests on five oxides.", "r²SCAN can choose the wrong magnetic order, or give one to a crystal that really has none."], "caution": "Some of these results are doubtful; see the notes after them.", "values": {"curie_temperature_K": null}, "structure": {"cell": {"a": 12.551, "b": 5.446, "c": 9.918, "beta": 89.44}, "sites": [["Eu", "2a", 0, 0, 0], ["Eu", "4i", 0.291, 0, 0.8907], ["Eu", "4i", 0.3952, 0, 0.2414], ["Se", "4i", 0.0869, 0, 0.3119], ["Cl", "2d", 0, 0.5, 0.5], ["Cl", "4i", 0.1678, 0, 0.6442], ["O", "4i", 0.216, 0, 0.2699], ["O", "8j", 0.0501, 0.2387, 0.206], ["O", "8j", 0.1457, 0.2532, 0.9413]], "relaxed_in": "r²SCAN", "starting_structure": "a guess, made by putting other elements into another crystal's structure, and relaxing or resizing it with learned potentials"}, "ground_state": {"method": "r²SCAN", "program": "dft", "energy_above_hull_meV_per_atom": 0, "magnetic_order": "ferromagnetic", "kind_of_order_is_decided_in_this_method": false}, "notes_on_the_results": {"notes": ["None of the figures below is given as a value, since its Eu has the moment of the trivalent ion, whose real orbital moment cancels its spin, so that the real crystal may lack the model's spins on Eu.", "In this calculation it is an insulator. Its spins are Eu1 6.00, Eu2 5.99 and Eu3 6.00 μB, with what they induce around them.", "The chief couplings in meV, each with the first atom's number of such neighbours: Eu2–Eu2 0.00 (2 at 3.62 Å); Eu2–Eu3 +0.12 (1 at 3.73 Å), −0.13 (2 at 3.83 Å); Eu1–Eu2 +0.01 (2 at 3.80 Å), −0.27 (4 at 3.94 Å); Eu1–Eu3 −0.04 (4 at 3.85 Å); Eu3–Eu3 −0.03 (3 at 5.44 Å), −0.26 (1 at 5.79 Å).", "All of one atom's couplings add up to: Eu1 −1.29, Eu2 −0.74, Eu3 −0.59 meV. The model fades them out between 7 and 14 Å, and each sum is of the faded ones, though the chief couplings are given whole.", "Cooled in UppASD, the model ends in another collinear order, 0.83 meV per spin below this order. In that state the Eu2–Eu3 pairs at 3.83 Å that are parallel in this order have a mean cosine of −1.00, and the Eu1–Eu2 pairs at 3.94 Å that are parallel in this order have a mean cosine of −1.00.", "In a classical Monte Carlo (UppASD) the cooled state orders at 2.2 K, against 3.5 K in mean field. That state isn't the collinear order that was calculated. Couplings from small turns may not hold so far from the calculated order, so they suggest only that turning some spins would lower it. The Curie–Weiss temperature is −3.1 K for these classical spins.", "In our tests this response put near neighbours' couplings up to about 4 meV too far in favour of the order that it started from. With couplings as weak as these, that can decide whether the order is stable, and raise its temperature and its magnons' energies and speeds.", "The remaining notes are on the crystal's structure and ground state.", "Its Eu has a moment of about 6 μB, which marks it as trivalent, or nearly so. The real trivalent ion has no moment in its ground state, since its orbital moment, which is left out here, cancels its spin. r²SCAN also puts its one empty majority-spin 4f level at or just above the Fermi level, which closes any real gap or makes it far too narrow.", "The magnetic order is undecided, since the lowest states are too close to rank with confidence."]}, "run_times": {"this_property": ["r²SCAN+U single point (20 atoms, 60 k-points, spin-polarised, light settings): 18 s on 16 vCPUs (Intel Xeon).", "r²SCAN+U single point with exchange couplings (20 atoms, 81 k-points, spin-polarised): 9.7 min on 32 vCPUs (Intel Xeon).", "UppASD, classical Heisenberg Monte Carlo temperature scan with the model's ground state (5 spins and 421 couplings per cell, supercells of some thousands of spins): 28 s on 16 vCPUs (Intel Xeon).", "Together these used 5.4 vCPU-hours."]}}